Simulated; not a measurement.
{"material": "amorphous Ta₅₀Ti₄₂Nb₈ oxide", "nominal_atomic_percent": {"Nb": 2.43, "O": 69.6, "Ta": 15.2, "Ti": 12.77}, "how_its_cells_were_made": "The learned potential PET-MAD-S 1.6 cooled 6 melts of about 102 atoms (starting temperature 3800 to 4300 K) at 84 to 95 K/ps, with its pressure corrected to DFT's, to 45% of their starting temperature, and then to 300 K in a few ps. VASP, in r²SCAN+rVV10 without spin, then relaxed each glass's atoms and volume at 0 K. Springs kept the hot anions from pairing. So fast a quench leaves more disorder than a real glass has, and the composition may really crystallise or unmix.", "cells": 6, "density": {"method": "The volume that VASP's r²SCAN+rVV10 gave after the learned potential's quench.", "known_error": "It was 4% from the measured density (root mean square) in 45 oxide glasses and dense films.", "g_per_cm3": 5.96}, "thermal_conductivity": {"method": "Calculated by the harmonic theory of Allen and Feldman, in r²SCAN+rVV10 without spin, by our plane-wave PAW DFT code. That relaxed each cell's atoms again at its volume, to 0.003 eV/Å, and found its force constants by perturbation theory, at 500 eV and Γ. They were interpolated to 4×4×4 wavevectors, with the long-ranged forces of the Born charges. A mode's diffusivity sums its couplings to the others by the heat flux, and we gave that sum's delta function a Gaussian's standard deviation of 1.1 to 1.2 meV, which is four spacings of the lower half of the modes. The modes have Bose–Einstein statistics, and the structure is frozen at every temperature. Anharmonicity, the long free paths of sound waves, any electrons' heat and a film's interfaces are left out.", "known_error": "It usually reads low, and it failed its check on films. For about 55 bulk oxide glasses at room temperature, it gave a median 0.8 of the measured value, and 0.65 to 1.1 for eight in ten. About a quarter of those were measured as diffusivities, which we multiplied by our own heat capacities. For 19 oxide and nitride films the median was 0.8 too, but that range was 0.5 to 1.6, and it predicted the changes between one laboratory's films no better than assuming none. In–Zn and In–Ga–Zn oxides read 0.45 to 0.75, and no oxide of Hf or Zr could be checked. Other temperatures are nearly unchecked, and the cold values can be much lower still, as Si₃N₄'s was at 100 K.", "numerical_tests": "In tests on three to fourteen oxide cells each, other k-points, a higher cutoff or HSE06 moved the value at 300 K by under 2%. Twice the atoms moved Al₂O₃'s by 2%, and SiO₂'s by −1 ± 8%. VASP's force constants, with our own sum, agreed within 3% in two cells.", "cautions": ["Some of these results are doubtful; see the notes after them."], "at_300_k_w_per_m_k": 0.795, "its_standard_error_over_the_cells": 0.02, "by_cell_at_300_k_w_per_m_k": {"1": 0.799, "2": 0.758, "3": 0.734, "4": 0.853, "5": 0.79, "6": 0.836}, "thermal_diffusivity_at_300_k_mm2_per_s": 0.343, "by_temperature_w_per_m_k": {"100 K": 0.393, "150 K": 0.546, "200 K": 0.656, "250 K": 0.736, "300 K": 0.795, "400 K": 0.872, "500 K": 0.916, "600 K": 0.944}, "notes_on_the_results": {"cautions": ["In cell 6, some interpolated modes away from Γ are imaginary, and are left out."]}}, "minimum_thermal_conductivity": {"method": "Cahill and Pohl's formula, for comparison, with the speeds of sound from Voigt's averages of VASP's r²SCAN+rVV10 elastic constants. For those a learned potential proposed how the ions follow a strain.", "known_error": "For about 75 oxides and nitrides, the value at 300 K was a median 1.0 times the measured one, and 0.7 to 1.6 for eight in ten. Such cells' Young's moduli average about a fifth under the measured ones, so the speeds are probably a tenth low.", "longitudinal_and_transverse_speeds_km_per_s": [4.66, 2.47], "at_300_k_w_per_m_k": 0.88, "at_high_temperature_w_per_m_k": 0.96}, "thermodynamics": {"method": "Our harmonic sums over the same r²SCAN+rVV10 modes of our DFT code, at constant volume.", "known_error": "They weren't checked against measurements. They leave out anharmonicity, expansion, the glass transition and the configurational entropy.", "heat_capacity_j_per_g_k": {"100 K": 0.158, "150 K": 0.24, "200 K": 0.304, "250 K": 0.352, "300 K": 0.389, "400 K": 0.437, "500 K": 0.465, "600 K": 0.483}, "vibrational_entropy_at_300_k_j_per_k_and_mole_of_atoms": 19.2, "zero_point_energy_mev_per_atom": 73.0}, "vibrations": {"method": "Our sums over the same harmonic r²SCAN+rVV10 modes and Allen–Feldman diffusivities of our DFT code, with the cells pooled. A participation ratio is 1 where all atoms share a mode's energy equally.", "known_error": "They weren't checked against measurements. In four cells of various glasses, VASP's wavenumbers agreed within about 5 cm⁻¹ (root mean square). So small a cell describes the lowest band poorly, and overstates a localised mode's participation ratio.", "columns": ["per cent of the modes", "their mean diffusivity in mm²/s", "per cent of the conductivity at 300 K", "their mean participation ratio at Γ", "per cent of the infrared intensity at Γ, by the Born charges of every cell"], "by_wavenumber_per_cm": {"0 to 100": [9.1, 0.562, 20.2, 0.23, 0.7], "100 to 200": [16.3, 0.382, 23.7, 0.38, 4.5], "200 to 300": [17.1, 0.358, 21.7, 0.43, 12.9], "300 to 400": [14.5, 0.301, 13.9, 0.39, 13.6], "400 to 500": [12.5, 0.226, 7.8, 0.31, 13.6], "500 to 600": [9.3, 0.225, 4.8, 0.25, 20.8], "600 to 700": [8.9, 0.237, 4.0, 0.24, 21.6], "700 to 800": [3.9, 0.219, 1.3, 0.22, 6.6], "800 to 900": [4.4, 0.366, 1.9, 0.24, 3.8], "900 to 1000": [3.8, 0.22, 0.8, 0.14, 1.9], "1000 to 1100": [0.2, 0.056, 0.0, 0.07, 0.1]}}, "dielectric_response": {"method": "Perturbation theory in r²SCAN+rVV10 by our DFT code, on a shifted 2×2×2 mesh, with the ions' part from the harmonic modes at Γ. One soft mode can dominate that part in a cell, so these are medians over every cell.", "known_error": "These weren't themselves checked against measurements. In 356 oxide cells both constants were a median 2% above those of a method in VASP, whose static constant erred by about 25% against measured oxides. That one was 1.6 to 1.8 times too high for five of nine films with much La or Zr, and only 0.4 to 0.6 of the four highest measured constants, those of Nb₂O₅, SrTa₂O₆, LaLuO₃ and a bismuth borate.", "electronic_dielectric_constant": 4.75, "static_dielectric_constant": 24.1, "mean_born_charges_e": {"Nb": 6.31, "O": -2.58, "Ta": 6.52, "Ti": 5.1}}, "run_times": ["r²SCAN+rVV10 relaxation, perturbation theory with a field and Allen–Feldman sums in our DFT code, 6 runs (102 atoms): 586 to 628 s each on 16 vCPUs (AMD EPYC)."]}